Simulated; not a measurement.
{"formula": "Pr2Be2SiO7", "space_group": "P-42_1m", "property": "effective masses", "method": {"name": "r²SCAN without spin–orbit coupling or phonons, as the bare bands' conductivity masses, averaged over each edge's carriers at 300 K", "program": "Our DFT code and BoltzTraP2 26.3.1"}, "notes": ["A carrier's mass is the harmonic mean over directions.", "The distance to the next band is the least at one k-point, among the states within 0.1 eV of the edge.", "A density-of-states mass gives the effective density of states at 300 K, and can lie under the conductivity mass where a band isn't parabolic.", "Real 4f levels, which are left out, can lie within the gap, and then take the place of a band edge.", "The remaining notes are on the crystal's structure and ground state.", "Pr is calculated as trivalent, with its 4f electrons held in the core, so their moment and levels are left out. Its PAW file is pslibrary's, regenerated with an added f projector that was set by agreement with VASP.", "Pr's filled 4f level can really lie above the anions' bands, and narrow the gap greatly.", "The gap in r²SCAN is usually too narrow, unless a real 4f level lies inside it."], "caution": "Some of these results are doubtful; see the notes after them.", "structure": {"cell": {"a": 7.517, "c": 4.903}, "sites": [["Pr", "4e", 0.1609, 0.6609, 0.494], ["Be", "4e", 0.3655, 0.8655, 0.0347], ["Si", "2a", 0, 0, 0], ["O", "2c", 0, 0.5, 0.8337], ["O", "4e", 0.3594, 0.8594, 0.7139], ["O", "8f", 0.0756, 0.1643, 0.8127]], "relaxed_in": "r²SCAN", "starting_structure": "a guess, made by putting other elements into another crystal's structure, and relaxing or resizing it with learned potentials"}, "values": {"electron_mass_mₑ": 0.91, "electron_masses_by_direction_mₑ": {"in the ab plane": 0.86, "along c": 1.0}, "electron_density_of_states_mass_mₑ": 0.83, "effective_density_of_conduction_states_at_300_K_per_cm3": 1.9e+19, "conduction_bottom_at": "Γ", "distance_to_the_next_conduction_band_eV": 0.19, "hole_mass_mₑ": 6.9, "hole_masses_by_direction_mₑ": {"in the ab plane": 6.9, "along c": 6.9}, "hole_density_of_states_mass_mₑ": 5.1, "effective_density_of_valence_states_at_300_K_per_cm3": 2.9e+20, "valence_top_at": "Γ", "distance_to_the_next_valence_band_eV": 0.0}, "ground_state": {"method": "r²SCAN", "program": "our DFT code", "energy_above_hull_meV_per_atom": 0, "magnetic_order_without_4f_moments": "none"}, "notes_on_the_results": {"on_the_method": {"known_error": "We have no test on bands as narrow as its holes', whose masses depend strongly on the functional, and whose real carriers often hop as small polarons."}}, "run_times": {"this_property": ["Our DFT code, r²SCAN single point with band energies, 5 runs (24 atoms, 45 k-points): from 6 s (bands at 30 k-points) to 59 s (bands at 320 k-points) on 16 vCPUs, summing to 2.4 min.", "BoltzTraP2, band interpolation and Boltzmann transport (24 atoms, 9 bands, 168 irreducible k-points): 5 s on 4 vCPUs (Intel Xeon).", "Together these used 39 vCPU-minutes."]}}